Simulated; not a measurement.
{"material": "amorphous Ge₂₈Sb₉Te₆₃", "nominal_atomic_percent": {"Ge": 28.0, "Sb": 9.0, "Te": 63.0}, "how_its_cells_were_made": "A learned potential (a NEP) cooled 6 melts of about 100 atoms (starting temperature 1200 K) at 0.7 to 2.1 K/ps, under 0.3 GPa, and another, PET-MAD, annealed them. VASP, in r²SCAN+rVV10 without spin, then relaxed each glass's atoms and volume at 0 K. The melts were cooled under a load, which was chosen to bring six trial glasses near their measured densities. So fast a quench leaves more disorder than a real glass has, and the composition may really crystallise or unmix.", "cell": "Number 5 of 6. One cell's values scatter about the glass's.", "atoms_in_the_cell": {"Ge": 28, "Sb": 8, "Te": 62}, "structure": {"method": "A learned potential's quench, last relaxed in r²SCAN+rVV10 by our DFT code.", "cubic_cell_side_angstrom": 14.884, "positions_angstrom": {"Ge": [[7.32, 11.53, 11.75], [11.74, 1.11, 3.47], [0.1, 9.65, 10.02], [2.81, 5.12, 12.68], [8.91, 10.54, 6.81], [4.06, 1.81, 0.64], [12.47, 8.31, 0.61], [0.86, 7.35, 10.57], [5.31, 9.27, 13.58], [0.65, 12.9, 9.61], [8.38, 3.67, 3.91], [4.37, 13.3, 14.33], [4.05, 0.16, 8.01], [13.34, 8.36, 6.36], [7.17, 5.49, 13.02], [3.65, 14.2, 4.04], [9.22, 9.18, 13.7], [8.88, 10.73, 3.54], [10.92, 3.18, 13.11], [12.1, 2.98, 7.52], [12.24, 12.19, 2.24], [12.1, 0.19, 14.27], [7.59, 1.93, 7.19], [0.7, 14.6, 1.52], [4.07, 10.8, 2.25], [5.71, 8.89, 5.29], [3.82, 12.06, 10.84], [4.76, 2.98, 5.06]], "Sb": [[11.53, 7.03, 9.77], [9.2, 6.96, 5.47], [9.39, 1.38, 10.35], [7.78, 1.99, 0.42], [1.31, 1.98, 6.21], [14.86, 2.73, 13.44], [3.62, 6.17, 2.6], [1.67, 8.61, 4.99]], "Te": [[7.14, 8.72, 7.5], [2.65, 1.81, 3.42], [13.5, 9.88, 2.63], [6.69, 2.03, 9.64], [5.47, 9.6, 11.0], [4.36, 6.67, 5.41], [9.89, 7.94, 0.97], [1.8, 10.83, 8.41], [14.6, 10.72, 5.46], [13.44, 13.92, 8.32], [9.12, 1.12, 3.87], [7.26, 10.83, 14.45], [2.4, 14.66, 10.29], [2.03, 14.09, 6.36], [5.67, 13.95, 1.54], [3.26, 10.87, 14.28], [12.62, 9.56, 8.8], [7.35, 4.41, 6.25], [7.89, 12.37, 5.33], [13.54, 5.96, 1.12], [2.5, 4.2, 0.22], [5.71, 6.99, 14.82], [2.31, 8.59, 1.93], [12.54, 2.1, 1.16], [11.29, 5.97, 7.12], [13.95, 5.51, 9.98], [5.76, 2.34, 13.4], [14.39, 1.57, 8.71], [5.7, 13.72, 12.09], [4.01, 10.82, 5.22], [9.71, 12.32, 1.54], [13.22, 0.85, 12.0], [1.28, 4.81, 3.72], [11.1, 10.78, 12.81], [9.16, 4.46, 14.76], [12.79, 8.62, 12.86], [2.97, 6.79, 9.18], [4.83, 5.76, 11.15], [10.12, 0.98, 7.51], [2.27, 0.07, 14.14], [1.4, 7.3, 13.08], [9.65, 14.45, 13.8], [12.99, 4.97, 13.27], [7.16, 8.71, 3.12], [10.75, 9.56, 5.1], [1.6, 3.33, 11.21], [12.76, 13.7, 4.29], [5.2, 12.22, 8.47], [9.99, 4.1, 10.72], [13.63, 13.01, 0.14], [13.12, 2.68, 4.99], [6.28, 3.71, 2.35], [3.51, 3.04, 7.68], [9.68, 11.51, 9.09], [14.75, 11.6, 11.74], [14.25, 6.88, 3.92], [1.87, 12.48, 2.78], [8.66, 7.48, 11.86], [10.37, 5.28, 3.47], [6.02, 0.54, 5.5], [7.68, 13.46, 8.9], [0.57, 6.92, 7.17]]}}, "density": {"method": "The volume that VASP's r²SCAN+rVV10 gave after the learned potential's quench.", "known_error": "It was about 4% under the measured density in 32 chalcogenide glasses and films.", "g_per_cm3": 5.5}, "thermal_conductivity": {"method": "Calculated by the harmonic theory of Allen and Feldman, in r²SCAN+rVV10 without spin, by our plane-wave PAW DFT code. That relaxed the cell's atoms again at its volume, to 0.003 eV/Å, and found its force constants by perturbation theory, at 300 eV and Γ. They were interpolated to 4×4×4 wavevectors. The long-ranged forces of the Born charges are left out in this cell, where the filled and empty levels at that k-point, which may be a defect's, lie within 0.5 eV, and the levels there are smeared by 0.05 eV. A mode's diffusivity sums its couplings to the others by the heat flux, and we gave that sum's delta function a Gaussian's standard deviation of 0.29 meV, which is four spacings of the lower half of the modes. The modes have Bose–Einstein statistics, and the structure is frozen at every temperature. Anharmonicity, the long free paths of sound waves, any electrons' heat and a film's interfaces are left out.", "known_error": "It usually reads low, and it failed its check on changes. For about 35 chalcogenide glasses and films at room temperature, it gave a median of about 0.75 of the measured value, and 0.6 to 1.15 for eight in ten. Most bulk selenides read about 0.7, as did Ge₂Sb₂Te₅, the best-measured film, while one laboratory's films and two Te-rich glasses mostly read high. It followed the changes among bulk Ge–Ga–Se glasses, but among like tellurides it did worse than assuming none. Other temperatures are unchecked, and many such glasses soften or crystallise below 600 K.", "at_300_k_w_per_m_k": 0.144, "along_x_y_and_z_at_300_k_w_per_m_k": [0.14, 0.142, 0.151], "by_temperature_w_per_m_k": {"100 K": 0.136, "150 K": 0.141, "200 K": 0.143, "250 K": 0.144, "300 K": 0.144, "400 K": 0.145, "500 K": 0.145, "600 K": 0.145}}, "notes_on_the_results": {"remarks": ["2 of the 6 melts showed Bragg peaks at first, and ended amorphous only when cooled again, faster."]}, "run_times": ["r²SCAN+rVV10 relaxation, perturbation theory and Allen–Feldman sums in our DFT code (98 atoms): 1,175 s on 16 vCPUs (AMD EPYC)."]}